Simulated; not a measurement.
{"formula": "BaSmCuS3", "space_group": "Cmcm", "property": "relaxed structure and formation energy", "method": {"name": "r²SCAN", "program": "our DFT code", "known_error": "On compounds of trivalent lanthanides with 4f in the core in our tests, it missed measured volumes by 1.5% and five formation enthalpies by 0.1 eV per atom on average. Its competing phases and elements may have used any of our builds. Put on one zero, their energies agreed within 0.13 meV per atom in nine of ten, but about one magnetic run in fifty ended in another state."}, "notes": ["A learned potential took the relaxation's first steps, and DFT finished it. No distortion of lower symmetry was looked for, except any that an order of spins or orbitals brings, so the crystal may be unstable against one.", "The hull is built from a list of measured and predicted phases of these elements, in the same method. Most of those were relaxed by a learned potential and then loosely by DFT, which in a few left the potential's cell as it was.", "A label such as S1 counts that element's sites, in the structure's order.", "The formation energy is relative to bcc Ba, rhombohedral Sm, fcc Cu and orthorhombic S₈.", "Sm is calculated as trivalent, with its 4f electrons held in the core, so their moment and levels are left out. Its PAW file is pslibrary's, regenerated with an added f projector that was set by agreement with VASP.", "Holding 4f in the core leaves false steps in formation energy from one lanthanide to the next. The energy above the hull mostly cancels these steps. A frozen 4f shell overstates the lanthanides' contraction. In our r²SCAN tests against measured cells, insulators' volumes were typically 2% too large with Pr or Nd and 1 to 2% too small with Dy to Tm, against 0.5% too large with Y, La or Lu. Sm's empty 4f level may really lie below the conduction band, and narrow the gap.", "r²SCAN puts Cu's and Ag's filled d levels too high, so such a compound's gap is typically 0.6 to 1.1 eV too narrow, and can close."], "caution": "Some of these results are doubtful; see the notes after them.", "values": {"formation_energy_eV_per_atom": -1.972, "energy_above_hull_meV_per_atom": 0, "band_gap_eV": 1.37, "gap_is_direct": false, "least_direct_gap_eV": 1.56, "density_g_per_cm3": 5.18, "volume_Å3_per_atom": 23.92, "magnetic_order_without_4f_moments": "none", "dimensions_of_bonding": 3, "is_polar": false, "nearest_neighbours_Å": {"Cu–S": 2.33, "Sm–S": 2.76, "Ba–S": 3.15}, "neighbours": {"Ba": "8 S (2 at 3.15, 4 at 3.23 and 2 at 3.66 Å) and 3 Cu (2 at 3.65 and 1 at 3.74 Å) [1 more S at 4.38 Å]", "Sm": "6 S (2 at 2.76 and 4 at 2.81 Å) and 4 Cu at 3.33 Å [SmS₆ octahedron]", "Cu": "4 S (2 at 2.33 and 2 at 2.43 Å) and 4 Sm at 3.33 Å [CuS₄ tetrahedron]", "S1": "2 Cu at 2.43 Å (113° apart), 2 Sm at 2.76 Å and 2 Ba at 3.15 Å", "S2": "1 Cu at 2.33 Å, 2 Sm at 2.81 Å and 3 Ba (2 at 3.23 and 1 at 3.66 Å)"}, "lowest_mixture_of_other_formulas": [{"formula": "BaSm2S4", "space_group": "Pnma", "share_of_atoms": 0.583, "formation_energy_eV_per_atom": -2.46, "structure_is_from": "the Materials Project"}, {"formula": "BaCu2S2", "space_group": "P2_1/c", "share_of_atoms": 0.417, "formation_energy_eV_per_atom": -1.13, "structure_is_from": "our own calculations"}], "energy_above_that_mixture_meV_per_atom": -66}, "structure": {"cell": {"a": 4.057, "b": 13.561, "c": 10.436}, "sites": [["Ba", "4c", 0, 0.2557, 0.25], ["Sm", "4a", 0, 0, 0], ["Cu", "4c", 0, 0.5317, 0.25], ["S", "4c", 0, 0.9331, 0.25], ["S", "8f", 0, 0.367, 0.5693]], "relaxed_in": "r²SCAN", "before_relaxation": {"source": "a calculated one from the Open Quantum Materials Database", "space_group": "Cmcm", "cell": {"a": 4.066, "b": 13.596, "c": 10.454}, "sites": [["Ba", "4c", 0, 0.256, 0.25], ["Sm", "4a", 0, 0, 0], ["Cu", "4c", 0, 0.5331, 0.25], ["S", "4c", 0, 0.9337, 0.25], ["S", "8f", 0, 0.3663, 0.5678]]}}, "notes_on_the_results": {"notes": ["Through its 8 S, Ba shares faces with 2 Ba, edges with 4 Ba, 6 Sm and 3 Cu, and corners with 4 Sm and 4 Cu. Through its 6 S, Sm shares edges with 6 Ba, 2 Sm and 4 Cu, and corners with 4 Ba and 2 Sm (Sm–S–Sm 142°). Through its 4 S, Cu shares edges with 3 Ba and 4 Sm, and corners with 4 Ba and 2 Cu (Cu–S–Cu 113°).", "The BaCu₂S₂ in the mixture lies 10 meV per atom below a measured form, which is in space group Pnma (COD 1521193).", "Learned potentials relaxed some other structures of this formula and put them higher, and DFT didn't calculate them, so one may still be lower. The nearest is in space group Pnma, and is estimated to lie about 40 meV per atom higher.", "The relaxed crystal is itself among the listed phases, one built by analogy with a form of BaGdCuS₃.", "No moments survive from a start with parallel spins.", "The band gap is indirect, from Γ to the zone-boundary point k = (0, 1, 0). The least direct gap lies at the zone-boundary point k = (0, 1, 0). Here k is in the reciprocal axes of the conventional cell."]}, "run_times": {"relaxation_and_ground_state": ["Our DFT code, r²SCAN single point, 2 runs (12 atoms): 13 s (48 k-points, spin-polarised) and 16 s (144 k-points) on 4 vCPUs (AMD EPYC).", "Our DFT code, r²SCAN relaxation (12 atoms, 48 k-points, 5 steps): 16 s on 4 vCPUs (AMD EPYC).", "Our DFT code, r²SCAN single point with band energies (12 atoms, 48 k-points, bands at 66 k-points): 8 s on 16 vCPUs (Intel Xeon).", "Our DFT code, r²SCAN single point with band energies, 2 runs (12 atoms, 48 k-points): 11 s (bands at 7 k-points) and 14 s (bands at 23 k-points) on 4 vCPUs (AMD EPYC).", "Together these used 6.8 vCPU-minutes."]}}